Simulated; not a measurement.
{"formula": "Ca6Sb2ON", "space_group": "Fm-3m", "property": "Bader charges", "method": {"name": "r²SCAN, with Bader's analysis of the density", "program": "our DFT code", "known_error": "In our tests on over 100 crystals, our DFT code's and VASP's mean charges of an element differed by 0.01 e in the median, and by about 0.3 e at most, in perchlorates, where our DFT code's match a calculation with all the electrons."}, "notes": ["A Bader charge is not an oxidation state: in a salt it's usually smaller, and in an alloy it also counts how the atoms share the space.", "Our own script averages the atoms' charges, and gives any maximum of the density on a bond between two like atoms of a non-metal or metalloid to those atoms.", "Electrons between the atoms, as in an electride, count as an atom's unless the density has a maximum there.", "The values leave out spin–orbit coupling."], "values": {"mean_charges_e": {"Ca": 1.36, "Sb": -2.26, "O": -1.57, "N": -2.03}, "mean_basin_volumes_Å3": {"Ca": 14.3, "Sb": 50.9, "O": 16.6, "N": 18.8}}, "structure": {"cell": {"a": 9.626}, "sites": [["Ca", "24e", 0.2522, 0, 0], ["Sb", "8c", 0.25, 0.25, 0.25], ["O", "4a", 0, 0, 0], ["N", "4b", 0.5, 0.5, 0.5]], "relaxed_in": "r²SCAN", "starting_structure": "a calculated one from the Alexandria database"}, "ground_state": {"method": "r²SCAN", "program": "our DFT code", "energy_above_hull_meV_per_atom": 41, "magnetic_order": "none"}, "run_times": {"this_property": ["Our DFT code, r²SCAN single point with Bader charges (10 atoms, 432 k-points): 11 s on 4 vCPUs (AMD EPYC)."]}}